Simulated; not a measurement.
{"formula": "Pd3BBi", "space_group": "Pm-3m", "property": "band gap", "method": {"name": "HSE06, without phonons or spin–orbit coupling, but for the values that name the coupling", "program": "dft", "known_error": "In our tests HSE06 closed several narrow gaps, of up to 0.3 eV, and an optical one of 0.75 eV. A zero can also be false where the real crystal has a lower symmetry."}, "values": {"band_gap_eV": 0.0, "band_gap_with_spin_orbit_eV": 0.0}, "structure": {"cell": {"a": 4.306}, "sites": [["Pd", "3c", 0, 0.5, 0.5], ["B", "1b", 0.5, 0.5, 0.5], ["Bi", "1a", 0, 0, 0]], "relaxed_in": "r²SCAN", "starting_structure": "a calculated one from the Alexandria database"}, "ground_state": {"method": "r²SCAN", "program": "dft", "energy_above_hull_meV_per_atom": 128, "band_gap_eV": 0.0, "band_gap_with_spin_orbit_eV": 0.0, "magnetic_order": "none"}, "notes_on_the_results": {"notes": ["When HSE06 is made self-consistent with spin–orbit coupling, there is still no gap."]}, "run_times": {"this_property": ["HSE06 single point with band energies (5 atoms, 256 k-points, bands at 2 k-points): 11 s on 16 vCPUs (AMD EPYC).", "r²SCAN+SOC single point with band energies (5 atoms, 500 k-points, with a search for the band edges over many further k-points): 4 s on 16 vCPUs (AMD EPYC).", "HSE06+SOC single point (5 atoms, 256 k-points): 27 s on 16 vCPUs (AMD EPYC).", "Together these used 11 vCPU-minutes."]}}